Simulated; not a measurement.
{"formula": "Sr2ZrTiO6", "space_group": "P4mm", "property": "refractive index and optical absorption", "method": {"name": "r²SCAN by independent particles, moved to HSE06's gap, without excitons, local fields, phonons or spin–orbit coupling", "program": "dft", "known_error": "In our tests on 54 crystals with direct gaps over 1.2 eV, it missed the refractive index measured below the gap by 3% on average, while Abbe numbers were about a quarter too high, and absorption near the edge was often only half the measured."}, "notes": ["The onsets share the error of HSE06's gap. In our tests on 25 oxides of early transition metals to which it gave 2 to 4 eV, HSE06 missed the measured gap, mostly an edge of absorption, by 0.4 eV on average, and was usually too wide.", "The remaining notes are on the crystal's structure and ground state.", "The gap in r²SCAN is typically 20 to 30% too narrow, by our tests."], "structure": {"cell": {"a": 4.024, "c": 8.149}, "sites": [["Sr", "1a", 0, 0, 0], ["Sr", "1a", 0, 0, 0.467], ["Zr", "1b", 0.5, 0.5, 0.7224], ["Ti", "1b", 0.5, 0.5, 0.2239], ["O", "1b", 0.5, 0.5, 0.4469], ["O", "1b", 0.5, 0.5, 0.9712], ["O", "2c", 0.5, 0, 0.2099], ["O", "2c", 0.5, 0, 0.6912]], "relaxed_in": "r²SCAN", "starting_structure": "a calculated one from the Materials Project"}, "values": {"refractive_index_at_long_wavelengths": 2.06, "electronic_permittivity": 4.26, "refractive_index_at_589_nm": 2.12, "refractive_index_at_589_nm_by_polarisation": {"across c": 2.12, "along c": 2.11}, "birefringence_at_long_wavelengths": 0.0, "birefringence_at_589_nm": 0.005, "abbe_number": 27, "onset_of_direct_absorption_at_1_per_μm_eV": 4.07, "onset_above_band_gap_eV": 0.61, "onset_of_direct_absorption_at_10_per_μm_eV": 4.96, "direct_absorption_at_589_nm_per_μm": 0, "efficiency_of_an_ideal_solar_cell_0.5_μm_thick_by_direct_absorption_percent": 0.0}, "ground_state": {"method": "r²SCAN", "program": "dft", "energy_above_hull_meV_per_atom": 47, "magnetic_order": "none"}, "notes_on_the_results": {"notes": ["Every transition is moved up by 1.17 eV, which makes the least direct gap 3.89 eV, as in HSE06. The band gap in HSE06 is 3.46 eV, and without phonons nothing is absorbed between the two.", "The transition across r²SCAN's least direct gap, at Z, is weak: its Kane energy 2|p|²/m is 0.15 eV, as a mean over polarisations (0.23 across c and 0.00 along c). That is summed over the 2 transitions within about 0.03 eV of the lowest. The first transition at that point whose mean Kane energy is 1 eV or more lies 0.27 eV higher.", "Some polarisation reaches 1 per μm at 4.05 eV, and at 4.91 eV all of them do, a spread of 0.86 eV. By axis, it is first reached at 4.05 eV across c and 4.91 eV along c.", "Up to 11 eV, the mean ε₂, smoothed by 0.1 eV, has peaks of 5.6 at 5.8 eV, 5.5 at 8.0 eV and 5.7 at 8.6 eV.", "The remaining notes are on the crystal's structure and ground state.", "Another structure of this formula, one from the Materials Project in space group I4/m, lies 33 meV per atom below the crystal."]}, "run_times": {"this_property": ["HSE06 single point with band energies (10 atoms, 64 k-points, bands at 2 k-points): 14 s on 16 vCPUs (AMD EPYC).", "r²SCAN single point with independent-particle optics (10 atoms, 128 k-points, 90 bands, k·p interpolation between the k-points): 30 s on 4 vCPUs (Intel Xeon).", "r²SCAN single point with independent-particle optics (10 atoms, 128 k-points, 1 k-point for the optics, 37 empty bands): 13 s on 4 vCPUs (Intel Xeon).", "Together these used 6.6 vCPU-minutes."]}}